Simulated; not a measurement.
{"formula": "IrAl3", "space_group": "Cmcm", "property": "electric field gradients and quadrupole couplings", "method": {"name": "r²SCAN", "program": "dft", "known_error": "These runs use's own PAW data, which differ from the ground state's."}, "notes": ["The gradients are for atoms at rest. Vzz is the tensor's principal value of largest size. A coupling is the size of eQVzz/h, for the isotope's tabulated quadrupole moment Q (Stone, IAEA, INDC(NDS)-0833, 2021). A site's number counts its element's sites in the structure's order.", "Spin–orbit coupling is left out, which can move the gradients at and beside Ir. In our tests it moved some heavy elements' by next to nothing, and Bi's in Bi₂Se₃ by over half."], "caution": "Some of these results are doubtful; see the notes after them.", "values": {"sites": {"Ir": {"Vzz_1e21_V_per_m2": 16.3, "asymmetry": 0.97, "Vzz_axis": "along a", "isotope": "191Ir", "quadrupole_coupling_size_MHz": 321, "highest_NQR_line_MHz": 184}, "Al1": {"Vzz_1e21_V_per_m2": -3.68, "asymmetry": 0.67, "isotope": "27Al", "quadrupole_coupling_size_MHz": 13.0, "highest_NQR_line_MHz": 3.64}, "Al2": {"Vzz_1e21_V_per_m2": 1.84, "asymmetry": 0.92, "isotope": "27Al", "quadrupole_coupling_size_MHz": 6.53, "highest_NQR_line_MHz": 1.75}}}, "structure": {"cell": {"a": 2.99, "b": 9.481, "c": 8.42}, "sites": [["Ir", "4c", 0, 0.2398, 0.25], ["Al", "4c", 0, 0.9621, 0.25], ["Al", "8f", 0, 0.3654, 0.5323]], "relaxed_in": "r²SCAN", "starting_structure": "a calculated one from the Alexandria database"}, "ground_state": {"method": "r²SCAN", "program": "dft", "energy_above_hull_meV_per_atom": 69, "magnetic_order": "none"}, "notes_on_the_results": {"notes": ["By Löwdin's projections in the DFT code, Ir's d orbitals hold 8.19 electrons, and dxy + dx²−y² − (dxz + dyz)/2 − dz² is +0.05, with z along the axis of Vzz. These counts move charge from anions to cations, so they compare only between sites with like neighbours, and to about 0.03 electron. A positive imbalance makes Vzz more positive, but uneven p orbitals, which aren't counted, often outweigh it.", "The gradient at Ir is less sure than the known error says.", "At Al1 and Al2, a coarser mesh of k-points may change the gradient by up to a quarter, or by 0.04 × 10²¹ V/m² where it is small.", "Where the asymmetry is near 1, Vzz's sign and axis say little.", "The remaining notes are on the crystal's structure and ground state.", "The crystal lies 69 meV per atom above another structure of this formula, one from the Materials Project in space group P6_3/mmc."]}, "run_times": {"this_property": ["r²SCAN single point with electric field gradients (8 atoms, 3,402 k-points): 37 s on 4 vCPUs (Intel Xeon).", "r²SCAN single point with electric field gradients on a coarser k-mesh as a check (8 atoms, 1,470 k-points): 12 s on 4 vCPUs (Intel Xeon).", "r²SCAN single point (8 atoms, 800 k-points): 26 s on 4 vCPUs (Intel Xeon).", "Together these used 5.0 vCPU-minutes."]}}